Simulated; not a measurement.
{"formula": "Ti2VIn", "space_group": "P4/mmm", "property": "surface energy and work function", "of": {"face": "(0 0 1)", "terminations": ["Ti, with V at 1.39 Å beneath it as cut", "In, with Ti at 1.81 Å beneath it as cut"]}, "method": {"name": "r²SCAN on a slab", "program": "our DFT code", "known_error": "In our r²SCAN tests on four faces of Fe and Ni, work functions were 0.25 to 1.0 eV too low, and Fe's mean surface energy matched measurement; other magnets' are untested."}, "notes": ["The slab was started in the crystal's magnetic order, and no other was tried at the face.", "The surface stress is rough: in our test on one face of a metal, it went from 0.8 to 1.9 N/m with the mesh and the thickness.", "The moments are sizes, for each element's outermost atoms, however deep those lie. Each is within a sphere whose radius is about 0.4 of its atom's shortest bond, so a change in that bond at the face changes the value by that alone.", "The cut breaks 36.9 Ti–In (2.95 Å) and 9.2 V–In (3.20 Å) bonds per nm², for the two new faces together.", "The slab's two sides differ, so its energy and stress are their means, and any pair of numbers is in the order of the terminations.", "The slab is bare and stoichiometric. A learned potential (PET-OMat) chose its cut and starting positions, from which r²SCAN relaxed it, with its middle held. A reconstruction may have been missed, and no other thickness was tried.", "The remaining notes are on the crystal's structure and ground state.", "r²SCAN can give a metal moments that are too large, or that the real one lacks, and can choose the wrong order."], "structure": {"cell": {"a": 3.295, "c": 6.407}, "sites": [["Ti", "2g", 0, 0, 0.2175], ["V", "1c", 0.5, 0.5, 0], ["In", "1d", 0.5, 0.5, 0.5]], "relaxed_in": "r²SCAN", "starting_structure": "a calculated one from the Open Quantum Materials Database", "slab": {"atoms": 8, "thickness_A": 12.8, "surface_cell": {"a": 3.29, "b": 3.29, "gamma": 90.0}}}, "values": {"mean_surface_energy_J_per_m2": 1.56, "work_function_eV": [3.49, 3.96], "mean_tensile_surface_stress_averaged_over_directions_N_per_m": 2.4, "outer_atoms_move_out_from_slab_middle_A": [{"Ti": 0.01}, {"In": -0.04}], "moment_within_spheres_of_topmost_atoms_μB": [{"Ti": 0.54, "V": 1.69}, {"Ti": 0.31, "V": 1.55}], "their_moment_within_spheres_in_the_crystal_μB": [{"Ti": 0.34, "V": 1.53}, {"Ti": 0.34, "V": 1.53}]}, "ground_state": {"method": "r²SCAN", "program": "our DFT code", "energy_above_hull_meV_per_atom": 0, "magnetic_order": "antiferromagnetic"}, "repeats": [{"of": "a slab", "report": ["VASP repeated this slab, with its atoms where our DFT code left them. Its figures, with our DFT code's in brackets, are: surface energy 1.56 J/m² (1.56 J/m²); surface stress 2.4 N/m (2.4 N/m); work function 3.50 and 3.96 eV (3.49 and 3.96 eV).", "Its runs were for 2 slabs together."]}], "run_times": {"this_property": ["The learned potential PET-OMat, first guess at the structure, which DFT may not use (8 atoms): 11 s on 4 vCPUs (Intel Xeon).", "The learned potential PET-OMat, screening and relaxations of candidate slabs, 3 runs (at most 96 atoms): from 36 s (1 face) to 2.4 min (14 faces) on 16 vCPUs, summing to 3.6 min.", "Our DFT code, r²SCAN relaxation in a fixed cell, 5 runs (spin-polarised, cell with vacuum): from 15 s (8 atoms, 121 k-points, 4 steps) to 7.6 min (32 atoms, 33 k-points, 7 steps) on 16 vCPUs (AMD EPYC), summing to 12 min.", "Our DFT code, r²SCAN single point (8 atoms, 289 k-points, spin-polarised, cell with vacuum): 53 s on 4 vCPUs (AMD EPYC).", "Our DFT code, r²SCAN single point, 7 runs (spin-polarised): from 15 s (8 atoms, 1,734 k-points) to 3.2 min (32 atoms, 85 k-points, cell with vacuum) on 16 vCPUs (AMD EPYC), summing to 11 min.", "Together these used 7.4 vCPU-hours.", "These runs were for 5 cuts of its faces together."]}}